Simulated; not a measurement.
{"fragment": "RuF", "formula": "RuF", "face": "CsCl-type RuSi(110)", "about": "Part of a network of reactions for the thermal atomic layer deposition of RuSi on itself. The slab was cut from the crystal at rev-vdW-DF2's lattice (a = 2.931 Å), and is 6.3 Å thick, with its lowest 50% of atoms held and Ru and Si outermost. In rev-vdW-DF2 it had the lowest surface energy of 8 endings of 5 low-index faces that aren't polar, each in its smallest cell, at chemical potentials midway between those of the film's equilibria with its two neighbouring solids. In rev-vdW-DF2's tests of this slab with Cl, CO and an adatom, a finer k-mesh than the energies' moved an energy of adsorption by up to 0.03 eV (1.5%), a wider cell (where the site was the same) by 0.02 eV (1.1%), and more held layers by 0.04 eV (2.2%), where the percentages are of those energies' mean size. The film is taken to be this form of the crystal, though it may grow in another, or be amorphous.", "method": "Plane-wave PAW DFT. rev-vdW-DF2 made the structures and vibrations, from starts that learned potentials proposed, and r²SCAN+rVV10, optB88-vdW and RPBE are single points on those structures. optB88-vdW is close kin to rev-vdW-DF2, so their agreement shows little, and RPBE has no dispersion, so it binds large fragments too weakly. A star marks what is adsorbed. Each fragment is alone in its cell on a clean face, where a film that grows is crowded and rough. Energies are electronic, with no zero-point energy unless they say so. The slab is Ru32Si32, with its lowest 32 atoms held, in a cell of 0.97 nm² by 22.5 Å, with a dipole correction. Its k-mesh is 2×2 shifted for structures and 3×3 for energies, which are extrapolated from a Gaussian smearing of 0.2 eV. Each energy had a search for lower electronic states. rev-vdW-DF2's also tested for a magnet, and the other methods have spin only where it found one. Free molecules and solids were relaxed in rev-vdW-DF2 too, in cells and meshes of their own, and each method has one cutoff for them and the slab. Atoms count as bonded within 1.22 times the sum of their covalent radii plus 0.1 Å, and hollows of different stacking aren't told apart. Wavenumbers are with the slab held still, so by the reduced mass the stretch of a bond to one of its atoms is too low, by up to about half where that atom is much the lighter.", "search": "The learned potential PET-MAD relaxed 40 starts, which were made by docking it at random sites. It then tried 16 changes to the lowest. Another learned potential relaxed 48 more starts. DFT relaxed 3 of the proposed structures.", "known_errors": ["Against 9 binding energies of H, O and small molecules on Ru, Rh and Ir, derived from measurements, the mean absolute error was 0.33 eV (29% of the mean size) in rev-vdW-DF2, 0.49 (43%) in r²SCAN+rVV10, 0.33 (29%) in optB88-vdW and 0.29 (25%) in RPBE. In rev-vdW-DF2, all of them were too strong. RPBE's error is mostly that of NH₃ and two alkanes, which it binds too weakly or not at all. In rev-vdW-DF2, 7 differences between them of over 0.2 eV (0.61 on average) were 25% off, and 100% had the right sign. So rev-vdW-DF2 missed our pass mark (0.2 eV and 25%, with differences under 50% off and 85% right in sign). Trends between faces are barely tested. No measured case had a halogen, a precursor or a large ligand, or was on Mo or a compound.", "In all 26 whole reactions that were checked against tabulated enthalpies (of metal halides, carbonyls and RuO₄), all four methods put the way from the gaseous precursor to the film too far uphill, by a mean 1.6 to 1.9 eV a molecule (47% to 57% of the mean size). Their spread doesn't show this error, and how it's shared among the steps is unknown.", "A random 75 early fragments were searched again, about three times as hard and from another seed. In rev-vdW-DF2 that found a state over 0.1 eV lower (3% of a mean formation energy) in 6 of them, by at most 0.8 eV. The larger ones among them had had about 50 to 65 starts on PET-MAD, where later ones have 112."], "first_starts_that_became_something_else_on_PET-MAD": {"Ru* + F*": 4}, "formation_energy_eV": {"reaction": "Ru(solid) + HF(g) → RuF* + 0.5 H2(g)", "rev-vdW-DF2": 0.88, "r²SCAN+rVV10": 0.77, "optB88-vdW": 0.74, "RPBE": 0.85, "range": "0.14 eV, 17% of their mean size (0.14 eV without RPBE)", "signs": "agree"}, "in_rev-vdW-DF2": {"bonded": "Ru to 2 Ru and 2 Si", "bonds_to_the_slab_Å": {"Ru1–Si(s)": [2.27, 2.27], "Ru1–Ru(s)": [2.62, 2.63]}, "own_bonds_Å": {"Ru1–F2": 1.87}, "bader_charge_e": -0.81, "bader_charges_e": {"Ru1": -0.24, "F2": -0.57}, "work_function_eV": {"clean": 5.14, "with_it": 5.79}, "d_band_centre_of_the_bonded_atoms_when_clean_eV": -1.33, "largest_move_of_a_slab_atom_Å": 0.3, "wavenumbers_cm-1": "57 87 134 178 218 613", "poses_and_their_eV_above_it_on_the_structures_mesh": [["Ru to 2 Ru and 2 Si", 0.0], ["Ru to 2 Ru and 2 Si; F to 1 Ru", 0.79]], "structure_Å": "Ru1 0.00 0.00 1.46; F2 0.00 0.00 3.33; Si(s) 1.01 1.44 0.02; Si(s) -1.02 -1.43 0.02; Ru(s) 1.71 -1.21 -0.11; Ru(s) -1.72 1.22 -0.11"}, "run_times": ["a search for a fragment's poses with the learned potential PET-MAD (66 atoms): 126 s on 16 vCPUs (Intel Xeon).", "relaxations with a learned potential, and not DFT (66 atoms): 6 s on one shared H100.", "rev-vdW-DF2 relaxation of a slab, 4 runs (64 to 66 atoms): 22 to 704 s each on 16 vCPUs (AMD EPYC, Intel Xeon).", "rev-vdW-DF2 single point on a slab, with a search for lower electronic states, 3 runs (64 to 66 atoms): 13 to 343 s each on 16 vCPUs (AMD EPYC, Intel Xeon).", "r²SCAN+rVV10 single point on a slab, with a search for lower electronic states, 2 runs (64 to 66 atoms): 57 to 69 s each on 16 vCPUs (AMD EPYC).", "optB88-vdW single point on a slab, with a search for lower electronic states, 2 runs (64 to 66 atoms): 25 to 93 s each on 16 vCPUs (AMD EPYC, Intel Xeon).", "RPBE single point on a slab, with a search for lower electronic states, 2 runs (64 to 66 atoms): 15 to 34 s each on 16 vCPUs (AMD EPYC).", "rev-vdW-DF2 force constants of an adsorbate by finite differences in the DFT code (66 atoms): 103 s on 16 vCPUs (Intel Xeon)."]}